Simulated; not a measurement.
{"formula": "Ca2Pd2Pt6P", "space_group": "Amm2", "property": "electric field gradients and quadrupole couplings", "method": {"name": "r²SCAN", "program": "dft", "known_error": "In our tests on 74 crystals, 83 quadrupole couplings of various elements lay typically 10% from the measured ones, and within 25% four times in five, though small ones can be far off."}, "notes": ["The gradients are for atoms at rest. Vzz is the tensor's principal value of largest size. A coupling is the size of eQVzz/h, for the isotope's tabulated quadrupole moment Q (Stone, IAEA, INDC(NDS)-0833, 2021). A site's number counts its element's sites in the structure's order.", "Spin–orbit coupling is left out, which can move the gradients at and beside Pt. In our tests it moved some heavy elements' by next to nothing, and Bi's in Bi₂Se₃ by over half."], "caution": "Some of these results are doubtful; see the notes after them.", "structure": {"cell": {"a": 4.249, "b": 17.417, "c": 5.349}, "sites": [["Ca", "4d", 0, 0.1221, 0], ["Pd", "4e", 0.5, 0.1097, 0.5016], ["Pt", "2a", 0, 0, 0.5172], ["Pt", "2b", 0.5, 0, 0.1346], ["Pt", "4d", 0, 0.2027, 0.4979], ["Pt", "4e", 0.5, 0.2478, 0.241], ["P", "2b", 0.5, 0, 0.7256]], "relaxed_in": "r²SCAN", "starting_structure": "a calculated one, made by putting other elements into a structure from the Materials Project or the Crystallography Open Database and relaxing it with the learned potential PET-OMat"}, "values": {"sites": {"Ca": {"Vzz_1e21_V_per_m2": 1.5, "asymmetry": 0.33, "Vzz_axis": "along a", "isotope": "43Ca", "quadrupole_coupling_size_MHz": 1.48, "highest_NQR_line_MHz": 0.313}, "Pd": {"Vzz_1e21_V_per_m2": null}, "Pt1": {"Vzz_1e21_V_per_m2": null}, "Pt2": {"Vzz_1e21_V_per_m2": null}, "Pt3": {"Vzz_1e21_V_per_m2": null}, "Pt4": {"Vzz_1e21_V_per_m2": null}, "P": {"Vzz_1e21_V_per_m2": -3.0, "asymmetry": 0.9}}}, "ground_state": {"method": "r²SCAN", "program": "dft", "energy_above_hull_meV_per_atom": 42, "magnetic_order": "none"}, "notes_on_the_results": {"notes": ["In 10²¹ V/m², Vzz comes out as +5.03 (asymmetry 0.40) at Pd, −10.3 (asymmetry 0.91) at Pt1, −15.3 (asymmetry 0.21) at Pt2, −17.1 (asymmetry 0.19) at Pt3 and +15.1 (asymmetry 0.97) at Pt4. That isn't given as a value, since it's what is left of large parts that cancel, on which our codes have disagreed.", "At P, a coarser mesh of k-points may change the gradient by up to a quarter, or by 0.04 × 10²¹ V/m² where it is small.", "Where the asymmetry is near 1, Vzz's sign and axis say little."]}, "run_times": {"this_property": ["r²SCAN single point with electric field gradients (11 atoms, 960 k-points): 31 s on 16 vCPUs (AMD EPYC).", "r²SCAN single point with electric field gradients (11 atoms, 432 k-points): 48 s on 4 vCPUs (AMD EPYC).", "Together these used 11 vCPU-minutes."]}}